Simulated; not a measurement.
{"formula": "Sr3YZn4", "space_group": "P4/mmm", "property": "relaxed structure and formation energy", "method": {"name": "r²SCAN", "program": "dft", "known_error": "On alloys and other crystals with few anions or none in our tests, it missed measured formation enthalpies by 0.05 eV per atom and volumes by 1.5% on average. Its competing phases and elements may have used any of our builds. Put on one zero, their energies agreed within 0.13 meV per atom in nine of ten, but about one magnetic run in fifty ended in another state."}, "notes": ["A learned potential took the relaxation's first steps, and DFT finished it. No distortion of lower symmetry was looked for, except any that an order of spins or orbitals brings, so the crystal may be unstable against one.", "The hull is built from a list of measured and predicted phases of these elements, in the same method. Most of those were relaxed by a learned potential and then loosely by DFT, which in a few left the potential's cell as it was.", "In our tests the cohesive energies of 22 transition metals missed by 0.4 eV per atom on average, and a compound carries its elements' errors in proportion.", "The states at the Fermi level are averaged over about 0.1 eV.", "A label such as Sr1 counts that element's sites, in the structure's order.", "The formation energy is relative to fcc Sr (ferromagnetic in r²SCAN, unlike the real metal; the moments lower that metal by about 8 meV per Sr atom), hcp Y (ferromagnetic in r²SCAN, unlike the real metal; the moments lower that metal by about 40 meV per Y atom) and hcp Zn.", "Our list of phases has no other structure of this formula, so none was compared."], "values": {"formation_energy_eV_per_atom": -0.212, "energy_above_hull_meV_per_atom": 69, "cohesive_energy_eV_per_atom": 2.14, "band_gap_eV": 0.0, "states_at_fermi_level_per_eV_per_atom": 0.64, "unenhanced_sommerfeld_coefficient_mJ_per_K2_per_mol_of_atoms": 1.52, "density_g_per_cm3": 4.66, "volume_Å3_per_atom": 27.33, "magnetic_order": "none", "dimensions_of_bonding": 3, "is_polar": false, "nearest_neighbours_Å": {"Zn–Zn": 2.99, "Y–Zn": 3.07, "Sr–Zn": 3.32}, "neighbours": {"Sr1": "8 Zn at 3.32 Å and 4 Sr at 3.79 Å", "Sr2": "8 Zn (4 at 3.35 and 4 at 3.44 Å), 1 Y at 3.65 Å and 4 Sr at 3.79 Å", "Y": "8 Zn at 3.07 Å and 2 Sr at 3.65 Å", "Zn1": "8 Sr (4 at 3.32 and 4 at 3.35 Å)", "Zn2": "1 Zn at 2.99 Å, 4 Y at 3.07 Å and 4 Sr at 3.44 Å"}, "shortest_distances_of_other_pairs_Å": {"Y–Y": 3.79}, "lowest_mixture_of_other_formulas": [{"formula": "SrYZn4", "space_group": "P6/mmm", "share_of_atoms": 0.75, "formation_energy_eV_per_atom": -0.375, "structure_is_by_analogy": true}, {"formula": "Sr", "share_of_atoms": 0.25}], "energy_above_that_mixture_meV_per_atom": 69}, "structure": {"cell": {"a": 3.793, "c": 15.192}, "sites": [["Sr", "1a", 0, 0, 0], ["Sr", "2g", 0, 0, 0.26], ["Y", "1b", 0, 0, 0.5], ["Zn", "2h", 0.5, 0.5, 0.1284], ["Zn", "2h", 0.5, 0.5, 0.4016]], "relaxed_in": "r²SCAN", "before_relaxation": {"source": "a calculated one from the Alexandria database", "space_group": "P4/mmm", "cell": {"a": 3.799, "c": 15.391}, "sites": [["Sr", "1a", 0, 0, 0], ["Sr", "2g", 0, 0, 0.2616], ["Y", "1b", 0, 0, 0.5], ["Zn", "2h", 0.5, 0.5, 0.13], ["Zn", "2h", 0.5, 0.5, 0.4008]]}}, "notes_on_the_results": {"notes": ["No lower state came from starting with parallel or opposed spins. The first, coarse run had moments, which died in the relaxation."]}, "run_times": {"relaxation_and_ground_state": ["The learned potential PET-MAD, first guess at the structure, which DFT may not use (8 atoms): 11 s on 4 vCPUs (AMD EPYC).", "r²SCAN single point, 11 runs: from 7 s (8 atoms, 243 k-points, light settings) to 35 s (16 atoms, 98 k-points, spin-polarised, light settings) on 4 vCPUs (AMD EPYC), summing to 2.8 min.", "r²SCAN single point, 3 runs (16 atoms, spin-polarised, light settings): from 8 s (100 k-points) to 21 s (128 k-points) on 16 vCPUs (AMD EPYC), summing to 41 s.", "r²SCAN relaxation, 2 runs (8 atoms, 196 k-points, spin-polarised, 4 steps): 13 s each on 16 vCPUs (AMD EPYC).", "r²SCAN single point with band energies (8 atoms, 256 k-points, bands at 111 k-points): 8 s on 16 vCPUs (AMD EPYC).", "Together these used 32 vCPU-minutes."]}}